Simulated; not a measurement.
{"formula": "V(BF4)F", "space_group": "C2/c", "property": "electronic permittivity and Born charges", "method": {"name": "HSE06 perturbation theory, with the ions held, on the structure from r²SCAN+U (U = 1 eV on V), in its magnetic order", "program": "dft", "known_error": "In our tests of HSE06 on 15 magnetic insulators, beside four in which it gave no value or didn't finish, the electronic permittivity was typically 6% from the measured one, and no crystal's mean error was much over 10%, except in two compounds of Eu, whose values were 20 and 51% too high."}, "notes": ["The indices and the reflectance, at normal incidence, hold well below the gap and above the vibrations, and the polarisability is by Clausius and Mossotti's relation. A single permittivity is a mean over directions, and the single index and the reflectance follow from the mean electronic permittivity. The principal indices are listed lowest first, and the birefringence is their spread.", "Tensors have x along a and y in the plane of a and b, and a Born tensor is that of the atom at its site's listed position, with a row for each direction of the field. An element's sites are numbered in the structure's order.", "The structure's stability wasn't tested in HSE06.", "The remaining notes are on the crystal's structure and ground state.", "In our tests on five chlorides and bromides, the gap in r²SCAN with a U was up to 1.5 eV too narrow. We have tested no fluoride, whose gap may be several eV too narrow.", "r²SCAN+U can choose the wrong magnetic order, or give one to a crystal that really has none."], "caution": "The crystal's structure or ground state is in some doubt; see the notes after the results.", "values": {"electronic_permittivity": 1.91, "refractive_index": 1.38, "principal_refractive_indices": [1.369, 1.369, 1.412], "birefringence": 0.043, "reflectance_below_the_gap": 0.026, "electronic_polarisability_Å3_per_formula_unit": 5.12, "electronic_permittivity_tensor": [[1.89, 0, -0.04], [0, 1.87, 0], [-0.04, 0, 1.98]], "born_charges_e": [{"site": "V", "mean": 2.14, "tensor": [[2.05, -0.07, -0.3], [-0.17, 1.93, -0.02], [-0.19, -0.13, 2.44]]}, {"site": "B", "mean": 2.46, "tensor": [[2.42, 0, 0.35], [0, 2.51, 0], [-0.01, 0, 2.46]]}, {"site": "F1", "mean": -1.05, "tensor": [[-0.88, 0, 0.53], [0, -0.69, 0], [0.53, 0, -1.59]]}, {"site": "F2", "mean": -0.87, "tensor": [[-0.74, 0.27, 0.19], [0.29, -1.09, -0.41], [0.24, -0.4, -0.78]]}, {"site": "F3", "mean": -0.9, "tensor": [[-1.06, -0.36, -0.48], [-0.35, -0.78, -0.34], [-0.4, -0.32, -0.88]]}]}, "structure": {"cell": {"a": 7.015, "b": 7.951, "c": 7.423, "beta": 117.48}, "sites": [["V", "4a", 0, 0, 0], ["B", "4e", 0, 0.3422, 0.25], ["F", "4e", 0, 0.9057, 0.25], ["F", "8f", 0.0793, 0.2409, 0.1451], ["F", "8f", 0.1653, 0.4437, 0.3891]], "relaxed_in": "r²SCAN+U (U = 1 eV on V)", "starting_structure": "a calculated one from the Alexandria database"}, "ground_state": {"method": "r²SCAN+U", "program": "dft", "energy_above_hull_meV_per_atom": 26, "magnetic_order": "antiferromagnetic"}, "notes_on_the_results": {"notes": ["The remaining notes are on the crystal's structure and ground state.", "In rougher runs, whose k-points may differ, another magnetic order lies only 2.3 meV per V above the one that is given, and has a gap in r²SCAN+U that is about 0.4 eV narrower."]}, "run_times": {"this_property": ["HSE06 single point (14 atoms, 16 k-points, spin-polarised): 17 s on 16 vCPUs (AMD EPYC).", "HSE06 DFPT permittivity and Born charges with their ground state (14 atoms, 16 k-points, further k-points of its own for the field's response, spin-polarised): 2.3 min on 16 vCPUs (AMD EPYC).", "Together these used 42 vCPU-minutes."]}}